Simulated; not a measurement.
{"formula": "LaAu", "space_group": "Pnma", "property": "phonon spectrum", "method": {"name": "harmonic phonons by finite displacements in r²SCAN", "program": "The DFT code for the forces and phonopy 4.13 for the interpolation, with our own scripts for the force constants and sums", "known_error": "In our tests on crystals that r²SCAN makes metals without moments, the entropy at 298 K was typically 2% from the measured one and at worst 13% too low (13 crystals), the highest optical frequency at Γ, without any longitudinal shift, typically 4% and at worst 14% (14), and the zone's boundary wasn't tested."}, "notes": ["The force constants are from frozen waves at 10 distinct wavevectors, on a superlattice that is at least 15 Å across.", "The electrons are smeared by 0.15 eV, which weakens any anomaly that comes from the Fermi surface.", "The sums over the modes are given whether or not the crystal survives to each temperature, and leave out anharmonicity, thermal expansion and the electrons' part.", "The k-points can move a metal's low modes far: in our tests a denser mesh raised one by half in one metal, and made a large imaginary one real in another.", "An instability that the Fermi surface causes between the calculated wavevectors could be missed, as could a weak one to a uniform strain.", "The Debye temperature is that of a Debye spectrum with the same mean frequency, and can lie far from the usual one, which rests on the sound waves.", "The dispersion's lines are in the reciprocal axes of the conventional cell, and run from Γ up to the wave that doubles the primitive cell. A point with * is interpolated, which is least sure for the lowest branches, and can make a real mode imaginary.", "Wavevectors q are in the reciprocal axes of the conventional cell.", "The values leave out spin–orbit coupling."], "structure": {"cell": {"a": 7.647, "b": 4.874, "c": 5.928}, "sites": [["La", "4c", 0.1873, 0.25, 0.1455], ["Au", "4c", 0.0406, 0.25, 0.6504]], "relaxed_in": "r²SCAN", "starting_structure": "a calculated one from the Materials Project"}, "values": {"has_imaginary_modes": false, "highest_frequency_cm-1": 122, "optical_frequencies_at_gamma_cm-1": [43, 44, 61, 61, 63, 69, 70, 71, 79, 82, 86, 87, 90, 93, 94, 100, 107, 109, 114, 117, 121], "frequencies_at_zone_boundary_cm-1": {"q = (1/2, 0, 0)": [21, 21, 37, 37, 55, 55, 64, 64, 65, 65, 76, 76, 85, 85, 89, 89, 91, 91, 106, 106, 107, 107, 119, 119], "q = (0, 0, 1/2)": [36, 36, 45, 45, 60, 60, 65, 65, 71, 71, 74, 74, 82, 82, 91, 91, 92, 92, 102, 102, 103, 103, 116, 116], "q = (1/2, 0, 1/2)": [41, 41, 51, 51, 55, 55, 64, 64, 67, 67, 73, 73, 86, 86, 97, 97, 99, 99, 100, 100, 110, 110, 112, 112], "q = (0, 1/2, 1/2)": [45, 45, 56, 56, 59, 59, 62, 62, 64, 64, 69, 69, 74, 74, 84, 84, 86, 86, 114, 114, 114, 114, 120, 120], "q = (0, 1/2, 0)": [46, 46, 48, 48, 51, 51, 55, 55, 65, 65, 72, 72, 91, 91, 94, 94, 94, 94, 104, 104, 106, 106, 118, 118], "q = (1/2, 1/2, 1/2)": [47, 47, 47, 47, 61, 61, 61, 61, 68, 68, 68, 68, 77, 77, 77, 77, 101, 101, 101, 101, 118, 118, 118, 118], "q = (1/2, 1/2, 0)": [48, 48, 48, 48, 54, 54, 54, 54, 71, 71, 71, 71, 89, 89, 89, 89, 101, 101, 101, 101, 110, 110, 110, 110]}, "dispersion_cm-1": {"(ζ, 0, 0)": {"ζ = 0": [0, 0, 0, 43, 44, 61, 61, 63, 69, 70, 71, 79, 82, 86, 87, 90, 93, 95, 100, 107, 109, 114, 117, 121], "ζ = 1/8*": [5, 9, 16, 37, 50, 59, 62, 63, 69, 69, 70, 79, 81, 86, 87, 90, 92, 96, 101, 104, 110, 114, 117, 121], "ζ = 1/4*": [11, 19, 30, 33, 53, 56, 63, 64, 67, 69, 71, 80, 81, 86, 88, 90, 92, 99, 99, 102, 110, 112, 117, 121], "ζ = 3/8*": [16, 26, 28, 45, 46, 60, 62, 64, 65, 67, 73, 78, 82, 87, 88, 89, 90, 94, 102, 104, 109, 110, 118, 120], "ζ = 1/2": [21, 21, 37, 37, 55, 55, 64, 64, 65, 65, 76, 76, 85, 85, 89, 89, 91, 91, 106, 106, 107, 107, 119, 119]}, "(0, ζ, 0)": {"ζ = 0": [0, 0, 0, 43, 44, 61, 61, 63, 69, 70, 71, 79, 82, 86, 87, 90, 93, 95, 100, 107, 109, 114, 117, 121], "ζ = 1/8*": [14, 15, 26, 44, 45, 60, 62, 62, 63, 67, 69, 79, 83, 85, 86, 94, 94, 94, 99, 109, 111, 112, 117, 121], "ζ = 1/4*": [27, 28, 47, 48, 50, 53, 56, 61, 62, 62, 70, 75, 85, 86, 87, 94, 96, 97, 98, 107, 111, 113, 116, 121], "ζ = 3/8*": [39, 40, 47, 50, 52, 52, 55, 59, 62, 66, 70, 72, 86, 90, 91, 93, 96, 100, 101, 101, 108, 112, 116, 120], "ζ = 1/2": [46, 46, 48, 48, 51, 51, 55, 55, 65, 65, 72, 72, 91, 91, 94, 94, 94, 94, 104, 104, 106, 106, 118, 118]}, "(0, 0, ζ)": {"ζ = 0": [0, 0, 0, 43, 44, 61, 61, 63, 69, 70, 71, 79, 82, 86, 87, 90, 93, 95, 100, 107, 109, 114, 117, 121], "ζ = 1/8*": [7, 12, 21, 44, 47, 60, 60, 64, 69, 70, 71, 79, 82, 86, 86, 91, 93, 94, 99, 108, 108, 113, 116, 121], "ζ = 1/4*": [16, 24, 41, 49, 52, 57, 57, 64, 70, 72, 72, 78, 81, 85, 86, 90, 94, 96, 97, 104, 109, 110, 113, 121], "ζ = 3/8*": [26, 35, 46, 52, 56, 56, 62, 64, 72, 73, 73, 76, 78, 87, 88, 88, 94, 98, 98, 99, 107, 108, 112, 119], "ζ = 1/2": [36, 36, 45, 45, 60, 60, 65, 65, 71, 71, 74, 74, 82, 82, 91, 91, 92, 92, 102, 102, 103, 103, 116, 116]}}, "density_of_states": {"bin_width_cm-1": 10, "percent_of_modes": [0, 1, 2, 4, 8, 12, 16, 10, 12, 11, 11, 12, 1]}, "mean_frequency_cm-1": 78, "mean_frequency_by_element_cm-1": {"La": 89, "Au": 67}, "debye_temperature_of_the_mean_frequency_K": 150, "widest_gap_cm-1": 0, "zero_point_energy_meV_per_atom": 14.5, "vibrational_free_energy_meV_per_atom": {"50 K": 12, "100 K": 3, "200 K": -32, "298 K": -80, "600 K": -269, "1000 K": -581}, "vibrational_entropy_J_per_K_mol_atoms": {"50 K": 11.2, "100 K": 25.0, "200 K": 41.2, "298 K": 51.0, "600 K": 68.3, "1000 K": 81.0}, "isochoric_heat_capacity_J_per_K_mol_atoms": {"50 K": 16.6, "100 K": 22.3, "200 K": 24.2, "298 K": 24.6, "600 K": 24.9, "1000 K": 24.9}, "isochoric_specific_heat_at_298_K_J_per_g_K": 0.147, "mean_on_site_force_constant_N_per_m": {"La": 70, "Au": 57}, "rms_displacement_along_one_axis_at_298_K_Å": {"La": 0.106, "Au": 0.112}, "rms_displacement_along_one_axis_at_0_K_Å": {"La": 0.039, "Au": 0.038}, "rms_displacement_by_axis_at_298_K_Å": {"La": {"a": 0.106, "b": 0.104, "c": 0.107}, "Au": {"a": 0.119, "b": 0.103, "c": 0.113}}}, "ground_state": {"method": "r²SCAN", "program": "dft", "energy_above_hull_meV_per_atom": 0, "magnetic_order": "none"}, "notes_on_the_results": {"notes": ["The zone's boundary is listed only where a wave doubles the cell. The softest mode there has 59% of its kinetic energy on Au and 41% on La, and moves the atoms mostly along c.", "The spectrum has no gap wider than 6 cm⁻¹."]}, "run_times": {"this_property": ["r²SCAN single point (8 atoms, 512 k-points): 43 s on 4 vCPUs (AMD EPYC).", "r²SCAN single point, 44 runs: from 35 s (8 atoms, 512 k-points) to 4.0 min (32 atoms, 128 k-points) on 16 vCPUs, summing to 79 min.", "phonopy, phonon spectrum and thermal properties from given force constants (8 atoms): 2 s on 4 vCPUs (AMD EPYC).", "phonopy, phonon density of states from given force constants (8 atoms): 2 s on 4 vCPUs (AMD EPYC).", "phonopy, phonon dispersion from given force constants (8 atoms): 1 s on 4 vCPUs (AMD EPYC).", "Together these used 21 vCPU-hours."]}}